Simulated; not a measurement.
{"formula": "La12In3Sn", "space_group": "P4/mmm", "property": "Mössbauer parameters", "of": {"nucleus": "119Sn"}, "method": {"name": "r²SCAN", "program": "dft", "known_error": "In our tests its isomer shifts missed 27 measured ones by 0.12 mm/s on average, and its splittings were typically a quarter off, and too large for tin(II)."}, "notes": ["The parameters are for atoms at rest. Velocities are for the γ ray of 23.87 keV. The splitting has the sign of eQVzz, for the excited level's tabulated quadrupole moment Q of −132 mb (Stone, IAEA, INDC(NDS)-0833, 2021).", "The hyperfine field rests on the calculated magnetic order, leaves out its orbital and dipolar parts, and isn't given as a value. At Sb in Pd₂MnSb it was 15% too large (Phys. Rev. C 13, OSTI 7362589).", "The isomer shift is against CaSnO₃ or SnO₂, from the density at the nucleus by a straight line that is fitted to the measured shifts of 27 sites. How well it ranks similar crystals hasn't been tested.", "Spin–orbit coupling is left out, which can move the gradients at and beside In and Sn. In our tests it moved some heavy elements' by next to nothing, and Bi's in Bi₂Se₃ by over half.", "The gradients are those of the magnetic state, whose order, uneven filling of the orbitals or slight distortion can give a site a gradient or an asymmetry that the structure's symmetry forbids."], "caution": "The crystal's structure or ground state is in some doubt; see the notes after the results.", "values": {"sites": {"Sn": {"isomer_shift_mm_per_s": 1.78, "quadrupole_splitting_mm_per_s": -0.01, "Vzz_1e21_V_per_m2": 0.067, "asymmetry": 0, "Vzz_axis": "along c", "contact_hyperfine_field_T": null}}}, "structure": {"cell": {"a": 5.07, "c": 20.31}, "sites": [["La", "1a", 0, 0, 0], ["La", "1b", 0, 0, 0.5], ["La", "2g", 0, 0, 0.2499], ["La", "4i", 0, 0.5, 0.1257], ["La", "4i", 0, 0.5, 0.3767], ["In", "1c", 0.5, 0.5, 0], ["In", "2h", 0.5, 0.5, 0.2506], ["Sn", "1d", 0.5, 0.5, 0.5]], "relaxed_in": "r²SCAN", "starting_structure": "a calculated one from the Alexandria database"}, "ground_state": {"method": "r²SCAN", "program": "dft", "energy_above_hull_meV_per_atom": 3, "magnetic_order": "ferromagnetic", "kind_of_order_is_decided_in_this_method": false}, "notes_on_the_results": {"notes": ["At Sn the calculation gives a contact hyperfine field of −5.3 T, counted as positive along the crystal's net spin moment.", "By Löwdin's projections, Sn's valence shell holds 1.37 s and 3.01 p electrons, of which the p orbital along the axis of Vzz holds 1.00 electrons, and the two across it 1.01 each on average. These counts move charge from anions to cations, so they compare only between sites with like neighbours, and to about 0.03 electron. In our tests an imbalance of under 0.2 electron followed the gradient poorly. In a few test crystals an s electron was worth about +3.6 mm/s of shift, and a p electron −0.4.", "The remaining notes are on the crystal's structure and ground state.", "The magnetic order is undecided, since the lowest states are too close to rank with confidence. DFT often gives a metal weak moments that the real one lacks, so this one's may not be real."]}, "run_times": {"this_property": ["r²SCAN single point with electric field gradients, 2 runs (16 atoms, spin-polarised): 55 s (196 k-points) and 95 s (392 k-points) on 16 vCPUs (AMD EPYC).", "r²SCAN single point (16 atoms, 400 k-points, spin-polarised): 2.1 min on 16 vCPUs (AMD EPYC).", "Together these used 74 vCPU-minutes."]}}